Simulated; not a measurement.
{"formula": "LaO", "space_group": "Fm-3m", "property": "plasma frequency and Fermi velocity", "method": {"name": "r²SCAN", "program": "The DFT code and BoltzTraP2 26.3.1", "known_error": "In our tests on 28 metals, its plasma frequencies missed the measured ones by 13% in the median and were mostly too high, most of all in the magnets Fe and FeSn, at 1.7 and 2.6 times the measured."}, "notes": ["BoltzTraP2 interpolated the bands from 195 irreducible k-points. The sums over the Fermi surface are at 300 K, without spin–orbit coupling. The plasma frequency is Drude's, unscreened. All electrons are taken to have one mean free path λ, which isn't calculated. Correlations that make electrons heavier are left out."], "structure": {"cell": {"a": 5.149}, "sites": [["La", "4a", 0, 0, 0], ["O", "4b", 0.5, 0.5, 0.5]], "relaxed_in": "r²SCAN", "starting_structure": "a calculated one from the Materials Project"}, "values": {"plasma_frequency_eV": 6.75, "rms_fermi_velocity_1e5_m_per_s": 7.6, "resistivity_times_mean_free_path_1e-16_ohm_m2": 8.77}, "ground_state": {"method": "r²SCAN", "program": "dft", "energy_above_hull_meV_per_atom": 13, "magnetic_order": "none"}, "notes_on_the_results": {"notes": ["On their own k-mesh, these sums have 0.52 states per eV and atom at the Fermi level."]}, "run_times": {"this_property": ["r²SCAN single point with band energies, 3 runs (2 atoms, 11×11×11 k-mesh): from 5 s (bands at 84 k-points) to 6 s (bands at 320 k-points) on 4 vCPUs (AMD EPYC), summing to 16 s.", "BoltzTraP2, band interpolation and Boltzmann transport, 2 runs (2 atoms, 1 band): 7 s (84 irreducible k-points) and 7 s (195 irreducible k-points) on 4 vCPUs (AMD EPYC).", "Together these used 2.0 vCPU-minutes."]}}